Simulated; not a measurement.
{"formula": "BaMn3(PO4)3", "space_group": "Imma", "property": "surface energy and band edges", "of": {"face": "(1 1 0)", "terminations": ["Mn, with O at 0.68 Å beneath it as cut", "O, with Mn at 0.30 Å beneath it as cut"]}, "method": {"name": "r²SCAN on a slab", "program": "dft"}, "notes": ["The cut breaks 8.6 Mn–O (1.98 to 2.22 Å) and 3.4 Ba–O (2.78 Å) bonds per nm², for the two new faces together.", "The slab's two sides differ, so its energy and stress are their means, and any pair of numbers is in the order of the terminations.", "The slab is bare and stoichiometric. A learned potential (PET-OMat) chose its cut.", "The remaining notes are on the crystal's structure and ground state.", "r²SCAN can choose the wrong magnetic order, or give one to a crystal that really has none."], "caution": "Some of these results are doubtful; see the notes after them.", "values": {"mean_surface_energy_J_per_m2": null, "ionisation_energy_eV": null, "electron_affinity_eV": null}, "structure": {"cell": {"a": 10.431, "b": 13.907, "c": 6.717}, "sites": [["Ba", "4e", 0, 0.25, 0.3884], ["Mn", "4a", 0, 0, 0], ["Mn", "8g", 0.25, 0.6319, 0.25], ["P", "4e", 0, 0.25, 0.9008], ["P", "8g", 0.25, 0.0702, 0.25], ["O", "8h", 0, 0.1593, 0.0279], ["O", "8i", 0.1185, 0.25, 0.7593], ["O", "16j", 0.1385, 0.003, 0.7993], ["O", "16j", 0.212, 0.1305, 0.4293]], "relaxed_in": "r²SCAN", "starting_structure": "a measured one from the Crystallography Open Database", "slab": {"atoms": 228, "thickness_A": 25.0, "surface_cell": {"a": 6.72, "b": 17.38, "gamma": 90.0}}}, "ground_state": {"method": "r²SCAN", "program": "dft", "energy_above_hull_meV_per_atom": 0, "magnetic_order": "antiferromagnetic"}, "notes_on_the_results": {"notes": ["As cut, the slab seems to have an electric field inside, from a polar cut or from charge that passes between its sides, and it wasn't relaxed. Another termination of this face needn't have one. Such a field tilts a slab's levels, and makes its energy depend on its thickness. So its figures are unreliable, and none is given as a value.", "In r²SCAN+U (U = 1.7 eV on Mn) the crystal has a gap of 0.34 eV. Here it's relaxed and cut without the U, which our slabs keep only for closed shells, or for magnets with a clear gap. The slab's d or f electrons may still have settled in other orbitals than the crystal's, which isn't checked directly.", "The remaining notes are on the crystal's structure and ground state.", "Without a U, the gap in r²SCAN of a compound with moments on an open d shell can be several times too narrow."], "on_the_method": {"known_error": "None applies, since it gives no value."}}, "run_times": {"this_property": ["The learned potential PET-OMat, first guess at the structure, which DFT may not use (76 atoms): 18 s on 4 vCPUs (AMD EPYC).", "The learned potential PET-OMat, screening and relaxations of candidate slabs, 6 runs: from 9 s (at most 96 atoms) to 14 min (at most 200 atoms, 5 faces) on 16 vCPUs, summing to 30 min.", "r²SCAN relaxation in a fixed cell, 5 runs (spin-polarised, cell with vacuum): from 4.0 min (76 atoms, 12 k-points, 7 steps) to 21 min (152 atoms, 8 k-points, 7 steps) on 16 vCPUs, summing to 54 min.", "r²SCAN relaxation in a fixed cell, 4 runs (spin-polarised, cell with vacuum): from 10 min (152 atoms, 24 k-points, 5 steps) to 26 min (228 atoms, 18 k-points, 11 steps) on 32 vCPUs, summing to 67 min.", "r²SCAN single point, 12 runs (spin-polarised): from 53 s (76 atoms, 50 k-points) to 26 min (152 atoms, 24 k-points, cell with vacuum) on 16 vCPUs (Intel Xeon), summing to 77 min.", "r²SCAN single point, 6 runs (spin-polarised, cell with vacuum): from 13 min (152 atoms, 36 k-points) to 39 min (228 atoms, 36 k-points) on 32 vCPUs, summing to 2.2 h.", "HSE06 single point with band energies (76 atoms, 4 k-points, bands at 2 k-points, spin-polarised): 1.9 min on 32 vCPUs (Intel Xeon).", "r²SCAN single point with band energies, 2 runs (76 atoms, bands at 1 k-point, spin-polarised): 23 s (12 k-points) and 34 s (45 k-points) on 16 vCPUs (Intel Xeon).", "HSE06 single point (76 atoms, 6 k-points, spin-polarised, cell with vacuum): 14 min on 16 vCPUs (Intel Xeon).", "HSE06 single point, 2 runs (152 atoms, spin-polarised, cell with vacuum): 19 min (4 k-points) and 26 min (6 k-points) on 32 vCPUs (Intel Xeon).", "Together these used 177 vCPU-hours.", "These runs were for 5 cuts of its faces together."]}}